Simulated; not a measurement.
{"formula": "Ti2Co3Ga", "space_group": "P-3m1", "property": "magnetic moments under pressure", "method": {"name": "r²SCAN, from cells of slightly less and more volume with the shape and atoms relaxed, at 0 K", "program": "dft", "known_error": "In our tests of r²SCAN on three strongly magnetic metals, the net moment's fall with pressure was within 12% of the measured one in two of them, but three times too small in YFe₂, and in 29 crystals whose d ln m/d ln V was 1 or more, another meta-GGA found no magnetic order in half, and typically differed by a factor of two in the rest."}, "notes": ["The remaining notes are on the crystal's structure and ground state.", "r²SCAN puts the magnetic metals Cr, Fe and Co too low in energy beside many of their compounds, so one that has been made can seem unstable, most of all where that element is among its competing phases.", "r²SCAN can give a metal moments that are too large, or that the real one lacks, and can choose the wrong order."], "structure": {"cell": {"a": 4.135, "c": 10.197}, "sites": [["Ti", "1a", 0, 0, 0], ["Ti", "1b", 0, 0, 0.5], ["Ti", "2d", "1/3", "2/3", 0.1771], ["Co", "2c", 0, 0, 0.248], ["Co", "2d", "1/3", "2/3", 0.4185], ["Co", "2d", "1/3", "2/3", 0.9188], ["Ga", "2d", "1/3", "2/3", 0.6641]], "relaxed_in": "r²SCAN", "starting_structure": "a calculated one from the Alexandria database"}, "values": {"log_moment_slope_with_log_volume": 2.11, "hydrostatic_bulk_modulus_GPa": 178}, "ground_state": {"method": "r²SCAN", "program": "dft", "energy_above_hull_meV_per_atom": 8, "magnetic_order": "ferromagnetic"}, "notes_on_the_results": {"notes": ["With 2% less and more volume (steps of 0.02 in ln V), and the shape and atoms relaxed, in the same magnetic order, the pressure changes by +3.73 and −3.39 GPa, which is a bulk modulus of 178 GPa. Each 1% of volume changes a by 0.33% and c by 0.34%.", "The integral of the spin density's size, which is 0.76 μB per atom, changes by −4.12% when squeezed and by +4.32% when stretched, so d ln m/d ln V is 2.11. The net moment doesn't change."]}, "run_times": {"this_property": ["r²SCAN relaxation in a fixed cell, 5 runs (12 atoms, 576 k-points, spin-polarised): from 11 s (2 steps) to 23 s (3 steps) on 16 vCPUs, summing to 82 s."]}}